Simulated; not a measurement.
{"formula": "Sc4Hf3O12", "space_group": "P1", "property": "spin–orbit splittings at the band edges", "method": {"name": "r²SCAN with spin–orbit coupling", "program": "dft", "known_error": "In our tests on 11 semiconductors with no atom heavier than tellurium, r²SCAN's split-off energies were typically 5% under the measured ones (in Carrier and Wei, arXiv:cond-mat/0403409), while its gaps are usually too narrow, and its spin splittings have had only one test against measurement (Sakano et al., arXiv:1205.3005)."}, "notes": ["The bands, and so the gap, were made self-consistent with spin–orbit coupling, with no atom moved.", "Coordinates of k are in the reciprocal axes of the conventional cell.", "The remaining notes are on the crystal's structure and ground state.", "The gap in r²SCAN is typically 20 to 30% too narrow, by our tests."], "values": {"r²SCAN_gap_without_the_coupling_eV": 4.76, "r²SCAN_gap_with_the_coupling_eV": 4.75, "valence_top_at": "near k = (0.44, 0.1, 0.27)", "conduction_bottom_at": "near k = (0.52, −0.46, 0.19)", "valence_spin_splitting_meV": 6, "conduction_spin_splitting_meV": 3}, "structure": {"cell": {"a": 6.14, "b": 6.152, "c": 18.028, "alpha": 96.67, "beta": 96.77, "gamma": 99.67}, "sites": [["Sc", "1a", 0, 0, 0], ["Sc", "1a", 0.0018, 0.1083, 0.8238], ["Sc", "1a", 0.1225, 0.7715, 0.4054], ["Sc", "1a", 0.1323, 0.6571, 0.5815], ["Sc", "1a", 0.2297, 0.5852, 0.7626], ["Sc", "1a", 0.3291, 0.3241, 0.3336], ["Sc", "1a", 0.3376, 0.441, 0.1579], ["Sc", "1a", 0.3891, 0.2122, 0.5351], ["Sc", "1a", 0.4623, 0.9886, 0.9164], ["Sc", "1a", 0.5628, 0.9155, 0.0957], ["Sc", "1a", 0.6649, 0.6614, 0.667], ["Sc", "1a", 0.7971, 0.3207, 0.2507], ["Hf", "1a", 0.0661, 0.8849, 0.2012], ["Hf", "1a", 0.2222, 0.5137, 0.9713], ["Hf", "1a", 0.4585, 0.1037, 0.7392], ["Hf", "1a", 0.554, 0.8434, 0.305], ["Hf", "1a", 0.6448, 0.7758, 0.4919], ["Hf", "1a", 0.732, 0.5524, 0.8673], ["Hf", "1a", 0.7916, 0.4361, 0.0742], ["Hf", "1a", 0.8862, 0.1858, 0.6375], ["Hf", "1a", 0.9045, 0.2529, 0.4337], ["O", "1a", 0.0208, 0.4405, 0.3461], ["O", "1a", 0.0328, 0.4625, 0.8435], ["O", "1a", 0.0938, 0.3066, 0.5608], ["O", "1a", 0.1019, 0.3283, 0.0626], ["O", "1a", 0.1657, 0.226, 0.7231], ["O", "1a", 0.1786, 0.2215, 0.2216], ["O", "1a", 0.2181, 0.1906, 0.9305], ["O", "1a", 0.2185, 0.1895, 0.4277], ["O", "1a", 0.2297, 0.8899, 0.3092], ["O", "1a", 0.2518, 0.9126, 0.8088], ["O", "1a", 0.2844, 0.8628, 0.0103], ["O", "1a", 0.3, 0.8625, 0.5132], ["O", "1a", 0.3579, 0.7855, 0.6768], ["O", "1a", 0.3674, 0.7947, 0.1776], ["O", "1a", 0.4354, 0.6511, 0.394], ["O", "1a", 0.4489, 0.6395, 0.9033], ["O", "1a", 0.4989, 0.5567, 0.0587], ["O", "1a", 0.5103, 0.5529, 0.5573], ["O", "1a", 0.5524, 0.521, 0.2638], ["O", "1a", 0.5588, 0.5233, 0.761], ["O", "1a", 0.5611, 0.2237, 0.6429], ["O", "1a", 0.5871, 0.2427, 0.1426], ["O", "1a", 0.6184, 0.2082, 0.8484], ["O", "1a", 0.6216, 0.1972, 0.3472], ["O", "1a", 0.692, 0.1171, 0.0106], ["O", "1a", 0.6905, 0.1232, 0.5095], ["O", "1a", 0.7693, 0.9938, 0.7284], ["O", "1a", 0.7843, 0.9716, 0.2388], ["O", "1a", 0.8253, 0.8953, 0.3968], ["O", "1a", 0.8477, 0.8884, 0.8886], ["O", "1a", 0.8815, 0.8603, 0.5947], ["O", "1a", 0.8907, 0.5499, 0.9754], ["O", "1a", 0.8925, 0.8527, 0.0942], ["O", "1a", 0.8962, 0.5763, 0.4765], ["O", "1a", 0.951, 0.5415, 0.1832], ["O", "1a", 0.9546, 0.5329, 0.676]], "relaxed_in": "r²SCAN", "starting_structure": "a calculated one from the Materials Project"}, "ground_state": {"method": "r²SCAN", "program": "dft", "energy_above_hull_meV_per_atom": 15, "magnetic_order": "none"}, "notes_on_the_results": {"notes": ["Without the coupling, neither edge is a threefold level that lies clear of the other bands, so no split-off energy is given.", "Spins at the valence edge: the band's two branches lie 5.6 meV apart. The edge lies 0.138 Å⁻¹ from the zone-boundary point k = (0.5, 0, −0.5), where time reversal makes them meet, and 8.7 meV higher than the band there. That is more than the splitting, so the edge has been moved by something else, and no linear coefficient describes it.", "Spins at the conduction edge: the band's two branches lie 2.7 meV apart. The edge lies 0.091 Å⁻¹ from the zone-boundary point k = (0.5, −0.5, 0), where time reversal makes them meet, and 7.1 meV lower than the band there. That is more than the splitting, so the edge has been moved by something else, and no linear coefficient describes it."]}, "run_times": {"this_property": ["r²SCAN+SOC single point with band energies (57 atoms, 16 k-points, with a search for the band edges over many further k-points): 18 min on 16 vCPUs (Intel Xeon)."]}}